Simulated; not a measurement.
{"formula": "ScPd4Ag", "space_group": "C2/m", "property": "plasma frequency and Fermi velocity", "method": {"name": "r²SCAN", "program": "The DFT code and BoltzTraP2 26.3.1", "known_error": "In our tests on 28 metals, its plasma frequencies missed the measured ones by 13% in the median and were mostly too high, most of all in the magnets Fe and FeSn, at 1.7 and 2.6 times the measured."}, "notes": ["BoltzTraP2 interpolated the bands from 1690 irreducible k-points. The sums over the Fermi surface are at 300 K, without spin–orbit coupling. The plasma frequency is Drude's, unscreened. All electrons are taken to have one mean free path λ, which isn't calculated. Correlations that make electrons heavier are left out."], "structure": {"cell": {"a": 9.021, "b": 3.887, "c": 5.73, "beta": 108.45}, "sites": [["Sc", "2a", 0, 0, 0], ["Pd", "4i", 0.3346, 0, 0.1683], ["Pd", "4i", 0.3349, 0, 0.6727], ["Ag", "2c", 0, 0, 0.5]], "relaxed_in": "r²SCAN", "starting_structure": "a calculated one from the Alexandria database"}, "values": {"plasma_frequency_eV": 4.4, "rms_fermi_velocity_1e5_m_per_s": 5.73, "resistivity_times_mean_free_path_1e-16_ohm_m2": 16.1, "lowest_plasma_frequency_eV": 3.47, "highest_plasma_frequency_eV": 5.2, "resistivity_times_mean_free_path_along_best_axis_1e-16_ohm_m2": 12.1, "resistivity_times_mean_free_path_along_worst_axis_1e-16_ohm_m2": 24.9}, "ground_state": {"method": "r²SCAN", "program": "dft", "energy_above_hull_meV_per_atom": 76, "magnetic_order": "none"}, "notes_on_the_results": {"notes": ["The plasma frequency is 5.20 eV at 20° from [10−1], 4.36 at 7° from [101] and 3.47 along b, with a root mean square of 4.40. On their own k-mesh, these sums have 0.36 states per eV and atom at the Fermi level.", "The resistivity times λ is 12.1 × 10⁻¹⁶ Ω m² at 9° from [10−1], 15.6 at 17° from [101] and 24.9 along b, with a harmonic mean of 16.1."]}, "run_times": {"this_property": ["r²SCAN single point with band energies (6 atoms, 480 k-points, bands at 216 k-points): 24 s on 4 vCPUs (AMD EPYC).", "r²SCAN single point with band energies, 5 runs (6 atoms, 480 k-points): from 8 s to 22 s (both of those: bands at 320 k-points) on 16 vCPUs, summing to 70 s.", "BoltzTraP2, band interpolation and Boltzmann transport, 3 runs (6 atoms, 4 bands): from 8 s (216 irreducible k-points) to 16 s (1,690 irreducible k-points) on 4 vCPUs (Intel Xeon), summing to 33 s.", "Together these used 22 vCPU-minutes."]}}